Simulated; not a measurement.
{"formula": "TlSb3S5", "space_group": "P2_1/c", "property": "relaxed structure and formation energy", "method": {"name": "r²SCAN+rVV10", "program": "our DFT code"}, "notes": ["The values with spin–orbit coupling rest on a further run, with no atom moved. All the others leave it out. In our tests on six compounds, our DFT code and VASP differed by 0.01 eV per atom on average in the coupling's effect on the formation energy.", "The hull is built from a list of measured and predicted phases of these elements, in the same method. Most of those were relaxed by a learned potential and then loosely by DFT, which in a few left the potential's cell as it was.", "Without spin–orbit coupling, which lowers free atoms of Tl, Pb, Bi and Po, the cohesive energy is too high.", "A label such as Sb1 counts that element's sites, in the structure's order.", "The formation energy is relative to hcp Tl, rhombohedral Sb and orthorhombic S₈.", "Our list of phases has no other structure of this formula, so none was compared.", "The gap in r²SCAN+rVV10 is typically 20 to 30% too narrow, by our tests."], "structure": {"cell": {"a": 7.247, "b": 15.568, "c": 8.985, "beta": 113.73}, "sites": [["Tl", "4e", 0.0096, 0.231, 0.0373], ["Sb", "4e", -0.0018, 0.0062, 0.2817], ["Sb", "4e", 0.4742, 0.5957, 0.1098], ["Sb", "4e", 0.4962, 0.1311, 0.9321], ["S", "4e", 0.2221, 0.0615, 0.6071], ["S", "4e", 0.2181, 0.6264, 0.8348], ["S", "4e", 0.2496, 0.053, 0.0041], ["S", "4e", 0.2943, 0.661, 0.2609], ["S", "4e", 0.3149, 0.2288, 0.3891]], "relaxed_in": "r²SCAN+rVV10", "before_relaxation": {"source": "a measured one from the Crystallography Open Database", "space_group": "P2_1/c", "cell": {"a": 7.225, "b": 15.547, "c": 8.946, "beta": 113.55}, "sites": [["Tl", "4e", 0.0037, 0.2293, 0.0348], ["Sb", "4e", 0, 0.0061, 0.2799], ["Sb", "4e", 0.4781, 0.596, 0.1102], ["Sb", "4e", 0.4939, 0.132, 0.933], ["S", "4e", 0.2205, 0.0613, 0.6071], ["S", "4e", 0.2221, 0.625, 0.8336], ["S", "4e", 0.2493, 0.0527, 0.0061], ["S", "4e", 0.2975, 0.6621, 0.2584], ["S", "4e", 0.3107, 0.2285, 0.3918]]}}, "values": {"formation_energy_eV_per_atom": -0.365, "energy_above_hull_meV_per_atom": 0, "cohesive_energy_eV_per_atom": 3.27, "band_gap_eV": 1.71, "gap_is_direct": false, "least_direct_gap_eV": 1.74, "density_g_per_cm3": 5.22, "volume_Å3_per_atom": 25.78, "magnetic_order": "none", "formation_energy_with_spin_orbit_eV_per_atom": -0.341, "band_gap_with_spin_orbit_eV": 1.66, "least_direct_gap_with_spin_orbit_eV": 1.68, "dimensions_of_bonding": 3, "is_polar": false, "nearest_neighbours_Å": {"Sb–S": 2.44, "Tl–S": 3.04}, "neighbours": {"Tl": "8 S at 3.04 to 3.54 Å", "Sb1": "5 S at 2.44 to 3.13 Å [1 more S at 3.70 Å]", "Sb2 and Sb3": "5 S (3 at 2.45 to 2.60 and 2 at 3.00 to 3.33 Å) [more S from 3.52 Å]", "S1": "4 Sb (1 at 2.44 and 3 at 2.85 to 3.05 Å) and 1 Tl at 3.52 Å", "S2": "2 Sb at 2.47 and 2.53 Å (101° apart) and 2 Tl at 3.24 and 3.48 Å", "S3": "4 Sb (2 at 2.45 to 2.64 and 2 at 3.30 to 3.33 Å, the nearest two 102° apart) and 1 Tl at 3.35 Å", "S4": "3 Sb (1 at 2.45, 1 at 2.60 and 1 at 3.13 Å, the nearest two 107° apart) and 2 Tl at 3.18 and 3.54 Å", "S5": "2 Sb at 2.50 and 2.57 Å (115° apart) and 2 Tl at 3.04 and 3.07 Å"}, "shortest_distances_of_other_pairs_Å": {"Sb–Sb": 3.67, "Tl–Sb": 3.78}, "lowest_mixture_of_other_formulas": [{"formula": "Sb2S3", "space_group": "Pnma", "share_of_atoms": 0.556, "formation_energy_eV_per_atom": -0.319, "structure_is_from": "the Materials Project"}, {"formula": "TlSbS2", "space_group": "P-1", "share_of_atoms": 0.444, "formation_energy_eV_per_atom": -0.419}], "energy_above_that_mixture_meV_per_atom": -2}, "measured": ["Measured at an unlisted temperature: a = 7.225 Å, b = 15.547 Å, c = 8.946 Å and β = 113.55° (Zeitschrift für Kristallographie 159, 217, 1982; COD 8103698). The relaxed volume is 0.7% larger. In the measured cell, the relaxed fractional coordinates put every atom within 0.05 Å of its measured place.", "Measured: volume 25.59 Å³/atom (diffraction)."], "notes_on_the_results": {"notes": ["DFT reaches this structure both by itself and after a learned potential has taken the relaxation's first steps. No distortion of lower symmetry was looked for, except any that an order of spins or orbitals brings, so the crystal may be unstable against one.", "Through its 8 S, Tl shares faces with 2 Tl, edges with 7 Sb, and corners with 8 Sb. Through its 5 S, Sb1 shares edges with 3 Tl and 5 Sb, and corners with 1 Tl and 2 Sb (Sb–S–Sb 169 to 172°). Through its 5 S, Sb2 shares edges with 2 Tl and 4 Sb, and corners with 4 Tl and 2 Sb (Sb–S–Sb 115 to 169°). Through its 5 S, Sb3 shares edges with 2 Tl and 5 Sb, and corners with 3 Tl and 2 Sb (Sb–S–Sb 115 to 172°).", "The strongest bonds, judged by their lengths, form a three-dimensional network, which would be layers without the Sb–S bonds of 2.85 Å or more.", "The relaxed crystal is itself among the listed phases, one from the Materials Project, and the Materials Project or the COD lists a sample in its space group.", "No moments survive from a start with parallel spins.", "The band gap is indirect, from a point near k = (0.22, 0, 0.02) to a point near k = (0.36, 0, −0.36). At their nearest, the two edges' k-points lie 0.27 Å⁻¹ apart. The least direct gap lies at a point near k = (0.17, 0, 0.33). Here k is in the reciprocal axes of the conventional cell."], "on_the_method": {"known_error": "On compounds with a large volume per atom in our tests, it missed measured formation enthalpies by 0.06 eV per atom and volumes by 1.7% on average. Its competing phases and elements may have used any of our builds. Put on one zero, their energies agreed within 0.13 meV per atom in nine of ten, but about one magnetic run in fifty ended in another state."}}, "run_times": {"relaxation_and_ground_state": ["The learned potential PET-MAD, first guess at the structure, which DFT may not use (36 atoms): 10 s on 4 vCPUs (Intel Xeon).", "Our DFT code, r²SCAN+rVV10 single point, 2 runs (36 atoms, 12 k-points, spin-polarised): 13 to 17 s each on 16 vCPUs (AMD EPYC).", "Our DFT code, r²SCAN+rVV10 single point (36 atoms, 8 k-points): 22 s on 4 vCPUs (AMD EPYC).", "Our DFT code, r²SCAN+rVV10 relaxation, 4 runs (36 atoms): from 17 s (8 k-points, 6 steps) to 38 s (12 k-points, 11 steps) on 16 vCPUs (AMD EPYC), summing to 98 s.", "Our DFT code, r²SCAN+rVV10 single point with band energies, 4 runs (36 atoms, 12 k-points): from 13 s (bands at 10 k-points) to 36 s (bands at 55 k-points) on 16 vCPUs (AMD EPYC), summing to 1.8 min.", "Our DFT code, r²SCAN+rVV10+SOC single point with band energies (36 atoms, 8 k-points, bands at 15 k-points): 42 s on 16 vCPUs (AMD EPYC).", "Together these used 76 vCPU-minutes."]}}